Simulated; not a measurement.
{"material": "amorphous Ti₅₄Nb₂₈Ta₁₈ oxide", "family": "optical oxide films and glasses", "design": {"base": "Ti", "second": "Ta", "second_percent": 18, "third": "Nb", "third_percent": 28, "fourth": null, "fourth_percent": 0}, "nominal_atomic_percent": {"Nb": 8.67, "O": 69.04, "Ta": 5.57, "Ti": 16.72}, "method": "One cell of this glass, which learned potentials quenched from the melt and DFT then relaxed. One cell's values scatter about the glass's. Springs kept the hot anions from pairing. So fast a quench leaves more disorder than a real glass has, and the composition may really crystallise or unmix. VASP then calculated the cells in r²SCAN+rVV10 at one k-point, without spin. A cell counts as relaxed if no force is over 0.15 eV/Å. A learned potential proposes how the ions follow a strain or a field, and directions in which it slides are pinned. That can leave one cell's modulus a fifth too high. The moduli are Voigt's averages, an upper bound. Neighbours are counted within 1.32 times the cation's usual distance to its three nearest anions, and their means are over the cations. The mean bond length averages each kind of bond's median. The formation energy is from the elements' crystals and molecules, whose runs had their own cutoff and k-meshes, with no correction. The electrons' responses are plain r²SCAN's. The spectrum is of independent electrons on a finer mesh, with the empty bands raised by HSE06's shift. Tauc's line is fitted where α is 30,000 to 200,000 per cm, and no gap is given where it ends well below the cells' lowest transitions. The index is at 633 nm, from ε∞ in a finite field, with that spectrum's dispersion.", "check_against_measurements": {"summary": "Against measurements on dense films and bulk glasses of oxides and oxynitrides, this method's mean error, and its root-mean-square error in a change, were: density 1% low and 5% (45 cases); Young's modulus 18% low and 21% (29 cases); index 1% high and 3% (34 cases); dielectric constant κ 3% low and 37% (76 cases); Tauc gap 13% low and 23% (31 cases, and 1 with no value). Over amorphous materials of all sorts, they were 1% high and 2% for 50 bond lengths, and 1% high and 13% for 53 coordination numbers. No formation energy or thermal conductivity was compared.", "properties": {"density": {"bar": "met", "least_change_taken_as_resolved": "12%"}, "Young's modulus": {"bar": "missed, with an error in a change of 21% (23% among films), against a bar of 11% and 64% for predicting no change", "least_change_taken_as_resolved": "26%"}, "refractive index": {"bar": "missed, with an error in a change of 4.1% among films, against a bar of 3.5% and 19% for predicting no change", "least_change_taken_as_resolved": "7%"}, "dielectric constant κ": {"bar": "missed, with an error in a change of 37% (45% among films), against a bar of 15% and 90% for predicting no change", "least_change_taken_as_resolved": "57%"}, "Tauc gap": {"bar": "missed, with an error in a change of 23%, against a bar of 9% and 39% for predicting no change", "least_change_taken_as_resolved": "26%"}, "mean bond length": {"bar": "missed, with an error in a change of 2.7% among films, against a bar of 2% and 22% for predicting no change", "least_change_taken_as_resolved": "4%"}, "mean coordination number": {"bar": "missed, with an error in a change of 13% (15% among films), against a bar of 10% and 69% for predicting no change", "least_change_taken_as_resolved": "17%"}}}, "atoms_in_the_cell": {"Nb": 9, "O": 69, "Ta": 5, "Ti": 17}, "density_g_per_cm3": 4.958, "youngs_modulus_gpa": 115.836, "mean_coordination": 5.839, "mean_bond_length_angstrom": 1.965, "formation_energy_ev_per_atom": -3.12, "static_dielectric_constant": 28.966, "refractive_index": 2.329, "tauc_gap_ev": 4.182, "bulk_modulus_gpa": 93.926, "shear_modulus_gpa": 44.743, "electronic_dielectric_constant": 5.126, "hse06_gap_between_levels_at_gamma_ev": 4.189, "failures": [], "structure_from_the_learned_potential": {"cubic_cell_side_angstrom": 10.739, "positions_angstrom": {"Nb": [[8.678, 2.434, 3.006], [7.204, 10.53, 2.134], [8.268, 1.072, 5.939], [7.752, 0.459, 9.273], [1.793, 9.548, 2.355], [0.68, 4.332, 1.561], [4.917, 7.578, 1.713], [9.977, 1.828, 0.073], [8.905, 6.646, 9.131]], "O": [[7.738, 6.556, 1.751], [2.04, 1.601, 7.173], [3.512, 6.096, 9.574], [3.789, 8.611, 5.664], [7.706, 4.186, 3.044], [8.196, 5.276, 10.081], [8.644, 9.483, 5.703], [2.267, 3.406, 5.158], [6.504, 9.96, 8.364], [1.956, 4.361, 8.097], [5.664, 6.887, 0.084], [0.974, 2.469, 1.014], [10.485, 5.804, 8.691], [5.371, 7.613, 3.635], [9.358, 3.536, 1.212], [9.387, 7.909, 10.461], [4.674, 1.529, 1.051], [7.079, 7.298, 8.479], [1.319, 7.731, 9.94], [0.336, 8.56, 1.494], [8.13, 2.722, 4.98], [4.359, 3.034, 3.405], [5.015, 6.219, 7.192], [4.423, 8.681, 8.885], [6.254, 3.909, 0.776], [3.744, 0.765, 4.635], [3.403, 6.19, 4.929], [8.311, 2.204, 10.09], [8.78, 9.779, 8.163], [9.66, 7.691, 3.801], [3.334, 0.303, 9.792], [8.549, 0.502, 3.934], [2.081, 8.349, 3.715], [0.409, 8.587, 5.714], [9.133, 1.076, 1.738], [3.346, 8.473, 1.44], [8.658, 9.279, 2.396], [8.083, 1.585, 7.7], [1.274, 10.606, 0.443], [6.083, 8.682, 6.082], [4.312, 5.717, 2.28], [5.767, 1.424, 9.277], [6.109, 9.018, 1.626], [5.492, 4.293, 9.035], [3.374, 2.929, 10.351], [2.915, 0.441, 2.243], [4.228, 0.22, 6.981], [7.253, 4.324, 6.797], [10.241, 5.859, 1.898], [5.549, 5.05, 4.788], [0.807, 6.078, 5.268], [0.667, 9.743, 8.454], [7.113, 0.028, 0.297], [9.412, 5.166, 4.938], [2.064, 7.119, 7.413], [4.618, 2.974, 6.613], [0.167, 2.276, 9.227], [7.447, 6.672, 5.323], [10.629, 3.428, 6.359], [6.525, 0.473, 5.829], [1.876, 4.651, 2.965], [5.631, 10.479, 3.521], [1.326, 5.073, 0.064], [10.205, 0.595, 6.257], [9.219, 7.467, 7.201], [0.439, 10.385, 3.478], [6.768, 1.69, 2.575], [9.567, 0.009, 10.203], [10.419, 3.14, 3.533]], "Ta": [[5.061, 6.997, 9.039], [0.303, 9.248, 10.278], [1.723, 6.052, 8.989], [2.205, 7.574, 5.556], [7.477, 4.808, 4.974]], "Ti": [[0.581, 4.143, 4.879], [9.339, 7.394, 1.885], [2.824, 1.322, 0.43], [7.736, 4.769, 1.13], [4.664, 1.331, 2.898], [5.012, 10.221, 5.368], [9.645, 9.653, 4.008], [5.177, 2.895, 10.323], [5.298, 7.05, 5.276], [5.501, 4.387, 7.276], [7.537, 8.662, 7.178], [3.747, 4.756, 3.624], [4.69, 10.605, 8.659], [9.806, 6.883, 5.44], [0.961, 2.908, 7.741], [3.274, 2.013, 5.937], [10.321, 9.714, 7.016]]}}, "structure_relaxed_by_dft": {"cubic_cell_side_angstrom": 10.701, "positions_angstrom": {"Nb": [[8.612, 2.427, 3.012], [7.296, 10.566, 2.017], [8.224, 0.97, 5.979], [7.679, 0.842, 9.145], [2.004, 9.35, 2.288], [0.565, 4.446, 1.602], [5.272, 7.496, 1.793], [10.164, 1.73, 0.155], [9.094, 6.661, 9.16]], "O": [[7.512, 6.54, 1.941], [2.152, 1.57, 6.792], [3.133, 6.207, 9.721], [3.803, 8.503, 5.674], [7.754, 4.281, 3.129], [8.404, 5.388, 10.28], [8.656, 9.039, 5.563], [2.225, 3.693, 5.04], [6.611, 9.831, 8.722], [1.972, 4.305, 7.921], [5.696, 6.598, 0.109], [1.035, 2.525, 1.072], [10.236, 5.464, 8.272], [5.529, 7.702, 3.717], [9.327, 3.463, 1.279], [9.089, 8.074, 10.678], [4.442, 1.999, 1.135], [7.279, 7.199, 8.491], [0.342, 7.432, 9.506], [0.794, 8.455, 1.151], [8.178, 2.718, 5.009], [4.241, 2.909, 3.737], [4.964, 6.231, 7.205], [4.48, 8.435, 8.974], [6.328, 3.848, 0.609], [3.834, 0.611, 4.71], [3.475, 6.156, 4.876], [8.538, 2.294, 9.963], [8.639, 10.364, 7.656], [9.731, 7.674, 3.724], [3.446, 0.034, 10.141], [8.482, 0.502, 3.922], [2.148, 8.199, 3.667], [0.485, 8.602, 5.623], [9.193, 1.035, 1.731], [3.685, 8.402, 1.543], [8.801, 9.311, 2.357], [7.739, 1.915, 7.538], [0.95, 0.149, 0.337], [6.07, 8.549, 6.302], [4.657, 5.609, 2.411], [5.711, 1.535, 9.243], [6.448, 8.895, 1.433], [5.197, 4.48, 8.993], [3.204, 2.72, 9.924], [2.956, 0.405, 2.188], [4.253, 10.652, 7.293], [7.194, 4.311, 6.915], [10.1, 5.935, 1.855], [5.586, 4.996, 5.023], [0.791, 6.093, 5.149], [0.597, 9.761, 8.452], [6.974, 0.422, 0.334], [9.379, 5.201, 5.321], [2.012, 7.041, 7.385], [4.603, 2.884, 6.58], [0.33, 2.026, 9.169], [7.506, 6.646, 5.339], [10.586, 3.133, 6.421], [6.546, 0.271, 5.768], [2.085, 4.801, 2.595], [5.693, 10.58, 3.147], [0.979, 4.957, 10.585], [10.146, 0.352, 5.767], [9.383, 7.835, 7.406], [0.582, 10.236, 3.285], [6.889, 1.925, 2.534], [9.329, 10.635, 10.086], [10.469, 3.425, 3.51]], "Ta": [[4.849, 6.61, 9.153], [0.027, 9.289, 10.23], [1.434, 5.874, 8.839], [2.146, 7.424, 5.522], [7.53, 4.705, 5.06]], "Ti": [[0.409, 4.183, 5.045], [9.042, 7.442, 1.856], [2.7, 1.387, 0.397], [7.706, 4.734, 1.167], [4.556, 1.272, 2.868], [4.844, 10.085, 5.725], [9.747, 9.712, 4.033], [5.024, 2.934, 10.203], [5.341, 7.029, 5.333], [5.432, 4.387, 7.135], [7.505, 8.697, 7.371], [3.708, 4.746, 3.591], [4.743, 10.248, 8.969], [9.531, 7.1, 5.413], [1.106, 2.713, 7.69], [3.297, 2.249, 5.547], [10.321, 9.6, 6.935]]}}, "run_times": ["melt and quench on the learned potential PET-MAD-S 1.6 (with VASP's single points, to correct its pressure), 6 runs (97 to 100 atoms): 4,938 to 10,208 s each on 4 vCPUs (AMD EPYC, Intel Xeon).", "r²SCAN+rVV10 relaxation in VASP, 6 runs (97 to 100 atoms): 317 to 8,327 s each on 16 vCPUs (AMD EPYC, Intel Xeon).", "r²SCAN response to a field in VASP, 4 runs (97 to 100 atoms): 1,441 to 2,931 s each on 16 vCPUs (AMD EPYC, Intel Xeon).", "r²SCAN+rVV10 force constants in VASP, 4 runs (97 to 100 atoms): 830 to 1,183 s each on 16 vCPUs (AMD EPYC, Intel Xeon).", "r²SCAN+rVV10 elastic constants in VASP, 6 runs (97 to 100 atoms): 899 to 2,507 s each on 16 vCPUs (AMD EPYC, Intel Xeon).", "HSE06 levels in VASP, 4 runs (97 to 100 atoms): 262 to 595 s each on 16 vCPUs (AMD EPYC, Intel Xeon).", "r²SCAN optical spectrum in VASP, 4 runs (97 to 100 atoms): 506 to 1,056 s each on 16 vCPUs (AMD EPYC, Intel Xeon)."]}